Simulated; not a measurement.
{"formula": "BaSrOSe", "space_group": "Pca2_1", "property": "Bader charges", "method": {"name": "r²SCAN+rVV10, with Bader's analysis of the density", "program": "our DFT code", "known_error": "In our tests on over 100 crystals, our DFT code's and VASP's mean charges of an element differed by 0.01 e in the median, and by about 0.3 e at most, in perchlorates, where our DFT code's match a calculation with all the electrons."}, "notes": ["A Bader charge is not an oxidation state: in a salt it's usually smaller, and in an alloy it also counts how the atoms share the space.", "Our own script averages the atoms' charges, and gives any maximum of the density on a bond between two like atoms of a non-metal or metalloid to those atoms.", "The remaining notes are on the crystal's structure and ground state.", "The gap in r²SCAN+rVV10 is typically 20 to 30% too narrow, by our tests."], "structure": {"cell": {"a": 6.875, "b": 10.425, "c": 6.65}, "sites": [["Ba", "4a", 0.004, 0.1636, 0], ["Sr", "4a", 0.1058, 0.5745, 0.0966], ["O", "4a", 0.0786, 0.5949, 0.4551], ["Se", "4a", 0.011, 0.156, 0.4944]], "relaxed_in": "r²SCAN+rVV10", "starting_structure": "a calculated one from the Open Quantum Materials Database"}, "values": {"mean_charges_e": {"Ba": 1.47, "Sr": 1.5, "O": -1.51, "Se": -1.46}, "mean_basin_volumes_Å3": {"Ba": 29.0, "Sr": 21.1, "O": 22.4, "Se": 46.7}}, "ground_state": {"method": "r²SCAN+rVV10", "program": "our DFT code", "energy_above_hull_meV_per_atom": 152, "magnetic_order": "none"}, "run_times": {"this_property": ["Our DFT code, r²SCAN+rVV10 single point with Bader charges (16 atoms, 90 k-points): 22 s on 16 vCPUs (AMD EPYC)."]}}